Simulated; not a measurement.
{"formula": "Ca2PdCu3Ga4", "space_group": "P-4m2", "property": "electric field gradients and quadrupole couplings", "method": {"name": "r²SCAN", "program": "our DFT code", "known_error": "In our tests on 74 crystals, 83 quadrupole couplings of various elements lay typically 10% from the measured ones, and within 25% four times in five, though small ones can be far off."}, "notes": ["The gradients are for atoms at rest. Vzz is the tensor's principal value of largest size. A coupling is the size of eQVzz/h, for the isotope's tabulated quadrupole moment Q (Stone, IAEA, INDC(NDS)-0833, 2021). A site's number counts its element's sites in the structure's order.", "The gradient at Pd is what is left of large parts that cancel. In our repeats of gradients over 0.3 × 10²¹ V/m² that passed our other checks, our DFT code's and VASP's sizes differed by over a quarter at 3 of 36 sites of Pd and 12 of 55 of Pt."], "caution": "Some of these results are doubtful; see the notes after them.", "structure": {"cell": {"a": 4.12, "c": 10.426}, "sites": [["Ca", "2g", 0, 0.5, 0.2546], ["Pd", "1a", 0, 0, 0], ["Cu", "1b", 0.5, 0.5, 0], ["Cu", "2g", 0, 0.5, 0.6336], ["Ga", "1c", 0.5, 0.5, 0.5], ["Ga", "1d", 0, 0, 0.5], ["Ga", "2g", 0, 0.5, 0.8672]], "relaxed_in": "r²SCAN", "starting_structure": "a calculated one from the Alexandria database"}, "values": {"sites": {"Ca": {"Vzz_1e21_V_per_m2": 0.64, "asymmetry": 0.03, "isotope": "43Ca", "quadrupole_coupling_size_MHz": 0.631, "highest_NQR_line_MHz": 0.135}, "Pd": {"Vzz_1e21_V_per_m2": 1.06, "asymmetry": 0.0, "isotope": "105Pd", "quadrupole_coupling_size_MHz": 16.9, "highest_NQR_line_MHz": 5.06}, "Cu1": {"Vzz_1e21_V_per_m2": 1.24, "asymmetry": 0.0, "Vzz_axis": "along c", "isotope": "63Cu", "quadrupole_coupling_size_MHz": 6.61, "highest_NQR_line_MHz": 3.31}, "Cu2": {"Vzz_1e21_V_per_m2": -0.65, "asymmetry": 0.1, "Vzz_axis": "along c (towards a neighbouring Ga)", "isotope": "63Cu", "quadrupole_coupling_size_MHz": 3.45, "highest_NQR_line_MHz": 1.73}, "Ga1": {"Vzz_1e21_V_per_m2": -4.09, "asymmetry": 0.0, "isotope": "69Ga", "quadrupole_coupling_size_MHz": 16.9, "highest_NQR_line_MHz": 8.46}, "Ga2": {"Vzz_1e21_V_per_m2": -4.37, "asymmetry": 0.0, "isotope": "69Ga", "quadrupole_coupling_size_MHz": 18.1, "highest_NQR_line_MHz": 9.03}, "Ga3": {"Vzz_1e21_V_per_m2": 2.48, "asymmetry": 0.9, "isotope": "69Ga", "quadrupole_coupling_size_MHz": 10.3, "highest_NQR_line_MHz": 5.78}}}, "ground_state": {"method": "r²SCAN", "program": "our DFT code", "energy_above_hull_meV_per_atom": 25, "magnetic_order": "none"}, "notes_on_the_results": {"notes": ["At Cu2, a coarser mesh of k-points changes the gradient by 15%.", "By Löwdin's projections, Cu1's d orbitals hold 9.71 electrons, and dxy + dx²−y² − (dxz + dyz)/2 − dz² is 0.00, with z along the axis of Vzz; Cu2's d orbitals hold 9.70 electrons, and dxy + dx²−y² − (dxz + dyz)/2 − dz² is −0.01, with z along the axis of Vzz. These counts move charge from anions to cations, so they compare only between sites with like neighbours, and to about 0.03 electron. A positive imbalance makes Vzz more positive, but uneven p orbitals, which aren't counted, often outweigh it.", "At Ca, Pd, Ga1, Ga2 and Ga3, a coarser mesh of k-points may change the gradient by up to a quarter, or by 0.04 × 10²¹ V/m² where it is small.", "Where the asymmetry is near 1, Vzz's sign and axis say little."]}, "run_times": {"this_property": ["Our DFT code, r²SCAN single point with electric field gradients (10 atoms, 2,250 k-points): 40 s on 16 vCPUs (AMD EPYC).", "Our DFT code, r²SCAN single point with electric field gradients (10 atoms, 1,014 k-points): 55 s on 4 vCPUs (AMD EPYC).", "Our DFT code, r²SCAN single point (10 atoms, 486 k-points): 42 s on 4 vCPUs (AMD EPYC).", "Together these used 17 vCPU-minutes."]}}